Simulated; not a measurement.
{"formula": "ZnSnSbAs", "space_group": "Cc", "property": "point defect", "of": {"defect": "Sn vacancy"}, "method": {"name": "r²SCAN+rVV10 supercell at one k-point, searched from several starting structures in PBEsol, corrected for its size, and set against HSE06's band edges", "program": "VASP 6.6.1, with our DFT code for the band edges and the permittivity, and pydefect 0.10.1 for the correction"}, "notes": ["At a charge of −2 or above, the vacancy's holes can bond the anions around it in many ways. So further starting structures brought those anions together, or moved one towards the empty site. The most promising new structures, if any, were also relaxed in r²SCAN+rVV10, and count where it finds them clearly lower. A still lower one isn't ruled out.", "The remaining notes are on the crystal's structure and ground state.", "The ground state's two gaps alone don't show whether spin–orbit coupling has inverted the bands.", "With spin–orbit coupling a gap in r²SCAN+rVV10 is usually too narrow, unless the bands are inverted, so it needn't be nearer the real one than the gap without."], "caution": "Some of these results are doubtful; see the notes after them.", "structure": {"cell": {"a": 8.575, "b": 8.574, "c": 7.418, "beta": 125.18}, "sites": [["Zn", "4a", 0, 0.1393, 0], ["Sn", "4a", 0.025, 0.3851, 0.5], ["Sb", "4a", 0.1249, 0.1114, 0.7507], ["As", "4a", 0.1498, 0.3632, 0.2494]], "relaxed_in": "r²SCAN+rVV10", "starting_structure": "a calculated one from the Open Quantum Materials Database"}, "values": {"host_band_gap_eV": 0.51, "stable_charges": [0], "transition_levels": [], "formation_energy_with_fermi_level_at_valence_band_top_eV": {"+2": 2.06, "+1": 1.82, "0": 1.42, "-1": 2.47, "-2": 2.79, "-3": 3.73}, "formation_energy_with_fermi_level_in_mid_gap_eV": 1.42, "growth_for_these_energies": {"favours_the_defect": "most", "chemical_potentials_from_elements_at_0_K_eV": {"Sn": -0.16}, "in_equilibrium_with": ["the phases into which the crystal would decompose, in its place", "solid ZnSnSb₂ from the Materials Project", "solid ZnSb₂ (structure by analogy)"]}, "opposite_growth": {"chemical_potentials_from_elements_at_0_K_eV": {"Sn": 0.0}, "in_equilibrium_with": ["the phases into which the crystal would decompose, in its place", "elemental Sn"], "adds_to_formation_energy_eV": 0.16}}, "ground_state": {"method": "r²SCAN+rVV10", "program": "our DFT code", "energy_above_hull_meV_per_atom": 12, "magnetic_order": "none"}, "notes_on_the_results": {"notes": ["Charges from +2 to −4 were calculated, in a supercell of 48 atoms whose images lie 11.3 Å apart. There, at one mean-value k-point, away from Γ, VASP relaxed 42 defect structures with PBEsol, and then, with r²SCAN+rVV10, the best at each charge that the defect held. A relaxation stops, often at its first step in the second functional, once it is predicted to gain under 4 meV more in the first or 8 meV in the second, and that gain is counted. One that runs out of steps may have up to 50 meV left. The size correction (after Kumagai and Oba) uses a static permittivity of 14.4 to 17.0 by axis, from our DFT code's perturbation theory with r²SCAN. That functional gives this crystal a direct gap of only 0.19 eV, so the permittivity is a rough one, from a coarse k-mesh that avoids the points of high symmetry.", "Aligned by the mean electrostatic potential, HSE06's valence-band top lies 0.14 eV below r²SCAN+rVV10's, and its conduction-band bottom 0.20 eV above r²SCAN+rVV10's, whose gap is 0.17 eV with the supercell's settings. These values leave out spin–orbit coupling, which narrows the ground state's gap by 0.11 eV. Unless it is said below, a deep level stays put while those edges move, so its depth changes by that edge's shift.", "The defect is neutral at every Fermi level, with no level in the gap. No positive state was found to be stable in the gap (though the crossing (+1/0) lies only 0.40 eV inside the valence band). No negative state was found to be stable in the gap (though the crossing (0/−2) lies only 0.17 eV inside the conduction band).", "At a charge of 0, one Sb atom nearby moves 2.4 Å, into the empty site, and then has 2 As at 2.69 Å and 1 Sb at 2.88 Å.", "At a charge of −2 it or the atoms near it can rearrange, but the best such structure that was found misses being stable by 0.35 eV where it comes nearest: one Sb atom nearby moves 1.8 Å towards the site, and then has 2 As at 2.76 to 3.12 Å, 1 Zn at 2.83 Å, 1 Sb at 2.94 Å and 1 Sn at 3.33 Å.", "These energies put the crystal 12 meV per atom above its competing phases of other formulas, which is within the functional's error, so it is taken as level with them, which narrows the chemical potentials' range or fixes them.", "With the Fermi level at the valence-band top, the formation energy is 4.63 eV at a charge of −4. By these runs that charge is never stable, and in a larger cell the defect may not keep it.", "At a charge of +1 and −1, where it isn't stable, the last carriers may be the band's own, which only so small a cell holds near the defect. The size correction reaches 1.7 eV, so the energy at a charge of −3 is less sure. At a charge of 0 it has in effect become Sb on Sn's site beside a vacancy of Sb. No barrier to that change was calculated, so a plain vacancy may persist, with other levels. Only the nearest neighbours are listed, so longer bonds may be left out.", "The remaining notes are on the crystal's structure and ground state.", "In r²SCAN+rVV10, a gap as narrow as this crystal's is often half the real one, or less."], "on_the_method": {"known_error": "This sort of defect wasn't checked systematically, but donors' levels deeper than 0.1 eV were 0.4 eV from measured ones on average, and anion vacancies' 0.6 eV; formation energies were 0.5 eV off for Schottky and Frenkel pairs, nearly all in halides, and a like calculation of neutral oxygen vacancies was 0.8 eV off."}}, "run_times": {"this_property": ["Our DFT code, r²SCAN single point, 2 runs (8 atoms): 11 s (45 k-points) and 29 s (180 k-points) on 4 vCPUs (AMD EPYC).", "Our DFT code, r²SCAN single point with band energies (8 atoms, 5×5×5 k-mesh, bands at 194 k-points): 17 s on 16 vCPUs (AMD EPYC).", "Our DFT code, r²SCAN single point with band energies, 2 runs (8 atoms, 5×5×5 k-mesh): 19 s (bands at 5 k-points) and 26 s (bands at 20 k-points) on 4 vCPUs (AMD EPYC).", "Our DFT code, HSE06 single point with band energies, 2 runs (8 atoms, 75 k-points): 2.2 min (bands at 3 k-points) and 3.0 min (bands at 5 k-points) on 16 vCPUs (AMD EPYC).", "Our DFT code, r²SCAN single point with band energies (8 atoms, 75 k-points, bands at 4 k-points): 13 s on 4 vCPUs (AMD EPYC).", "Our DFT code, r²SCAN DFPT permittivity and Born charges with their ground state (8 atoms, 36 k-points): 1.9 min on 16 vCPUs (AMD EPYC).", "Our DFT code, r²SCAN DFPT Γ-point phonons with their ground state (8 atoms, 36 k-points): 28 s on 16 vCPUs (AMD EPYC).", "pydefect, finite-size charge corrections, 40 runs: 2 to 3 s each on 4 vCPUs, summing to 84 s.", "Its runs, timed or not, include those on the perfect crystal, and any on an element, but not those behind its hull of competing phases."]}}